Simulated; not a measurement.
{"formula": "FeGe", "space_group": "P6/mmm", "property": "magnetocrystalline anisotropy and orbital moments", "method": {"name": "r²SCAN with spin–orbit coupling, in the projected form, by second variation, summed by tetrahedra, without the spins' canting", "program": "dft", "known_error": "On 20 ferromagnetic metals in our tests, given their measured structures and orders, it had the measured easy direction for 16 and the anisotropy constant within a factor of two for 10, but another order can reverse its sign. r²SCAN has no unique form for spins that can tilt. On 60 random magnets with small cells, in the DFT code but with smearing, older PAW data and coarser k-meshes, the spin–orbit part in its multicollinear form, which we trust less, differed from the projected form's by a median of 21%, and had the other sign for 6."}, "notes": ["The anisotropy is for 0 K, and includes the dipolar energy. We haven't tested the orbital moments against measurements.", "An element's sites are numbered as they come in the structure.", "The remaining notes are on the crystal's structure and ground state.", "r²SCAN puts the magnetic metals Cr, Fe and Co too low in energy beside many of their compounds, so one that has been made can seem unstable, most of all where that element is among its competing phases.", "r²SCAN can give a metal moments that are too large, or that the real one lacks, and can choose the wrong order."], "caution": "Some of these results are doubtful; see the notes after them.", "structure": {"cell": {"a": 4.986, "c": 4.087}, "sites": [["Fe", "3f", 0.5, 0, 0], ["Ge", "1a", 0, 0, 0], ["Ge", "2d", "1/3", "2/3", 0.5]], "relaxed_in": "r²SCAN", "starting_structure": "a calculated one from the Materials Project"}, "values": {"anisotropy_constant_MJ_per_m3": -0.72, "anisotropy_energy_meV_per_magnetic_atom": -0.13, "easy_plane_at_right_angles_to": "c", "direction_is_clear_of_the_k_point_error": true, "orbital_moments_μB": {"spins along c": {"Fe": 0.048, "Ge1": -0.001}, "spins along a": {"Fe": 0.051, "Ge1": 0.005}}}, "measured": ["The measured direction of the moments is mostly along c, in an antiferromagnetic double cone, below 60 K (quoted by Wu et al., arXiv:2309.14314, 2023).", "A measured direction is that of the real order, which may not be the calculated one, and can change with temperature."], "ground_state": {"method": "r²SCAN", "program": "dft", "energy_above_hull_meV_per_atom": 58, "magnetic_order": "antiferromagnetic", "kind_of_order_is_decided_in_this_method": false}, "notes_on_the_results": {"notes": ["In the calculated order, spins are parallel out to 2.49 Å, and opposed in all of the Fe–Fe pairs at 4.09 Å and in none at 4.32 Å. The real crystal's pattern can be another.", "Spin–orbit coupling is added to the collinear state by second variation. In r²SCAN the spin moments within atomic spheres are Fe ±2.35, Ge1 ±0.14 μB.", "The spins lie in the plane at right angles to c. Along c they cost 0.132 meV per magnetic atom more, so K = −0.72 MJ/m³, to within about 0.05 from the k-points and how they are summed.", "In meV per magnetic atom, the energy along a less that along c is made of −0.015 from spin–orbit coupling in second variation with smearing, −0.018 from removing the smearing and −0.099 from the dipolar fields between the atoms (without a sample's shape). Half the change in each element's spin–orbit energy is Fe +0.074, Ge −0.088. That splits what two elements cause together equally between them, and would add up to the first part if second order were exact. The shares leave out what removing the smearing adds, so they are at best a rough guide to which element causes the anisotropy.", "Orbital moments are means over a site's atoms, projected on orthogonalised (Löwdin) atomic orbitals, in second variation, and positive where parallel to the atom's spin.", "The elements' parts nearly cancel, so second variation may be far off a self-consistent result.", "The dipolar part is summed over the spin density of the run without spin–orbit coupling. It leaves out each atom's field on itself, taking an atom to be all the points that lie nearest to it. With touching spheres as the atoms, it would be −0.098 meV per magnetic atom, in place of −0.099.", "In its projected form, r²SCAN sees the spin density only along the direction that is being tested, so a tilt of the spins away from that direction has no exchange field. Symmetry lets the spins cant when they lie along some of these directions. The projected form leaves out the energy of that canting, which can exceed the whole anisotropy, and reverse its sign.", "The finest k-mesh has 2,560 points. The directions' energies are summed on it by tetrahedra, which have no smearing but converge more slowly with the k-mesh. The density, the spin and orbital moments and the elements' shares have a Gaussian smearing of 0.1 eV. The PAW data and the cutoff, of 561 eV, are the defaults of the DFT code.", "The remaining notes are on the crystal's structure and ground state.", "The magnetic order is undecided, since the lowest states are too close to rank with confidence."]}, "run_times": {"this_property": ["r²SCAN single point (12 atoms, 320 k-points, spin-polarised): 36 s on 4 vCPUs (Intel Xeon).", "NumPy and SciPy, dipolar sum over the spin density: 8 s on 4 vCPUs (Intel Xeon).", "r²SCAN single point with force-theorem magnetic anisotropy, continued from the converged state (12 atoms, 320 k-points, 2,560-point k-mesh for the non-self-consistent bands, spin-polarised): 6.9 min on 4 vCPUs (Intel Xeon).", "Together these used 31 vCPU-minutes."]}}